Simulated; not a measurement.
{"formula": "Ca3Ni6Zn2", "space_group": "Im-3m", "property": "electric field gradients and quadrupole couplings", "method": {"name": "r²SCAN", "program": "our DFT code", "known_error": "In our tests on 74 crystals, 83 quadrupole couplings of various elements lay typically 10% from the measured ones, and within 25% four times in five, though small ones can be far off."}, "notes": ["The gradients are for atoms at rest. Vzz is the tensor's principal value of largest size. A coupling is the size of eQVzz/h, for the isotope's tabulated quadrupole moment Q (Stone, IAEA, INDC(NDS)-0833, 2021).", "The gradient at Ni is less sure than the known error says. In our repeats of gradients over 0.3 × 10²¹ V/m² that passed our other checks, our DFT code's and VASP's sizes differed by over a quarter at 17 of 48 sites of Ni and 12 of 44 of Ir, against 4% of all others."], "caution": "Some of these results are doubtful; see the notes after them.", "values": {"sites": {"Ca": {"Vzz_1e21_V_per_m2": 2.22, "asymmetry": 0.0, "isotope": "43Ca", "quadrupole_coupling_size_MHz": 2.19, "highest_NQR_line_MHz": 0.468}, "Ni": {"Vzz_1e21_V_per_m2": 2.19, "asymmetry": 0.46, "isotope": "61Ni", "quadrupole_coupling_size_MHz": 8.57, "highest_NQR_line_MHz": 4.43}, "Zn": {"Vzz_1e21_V_per_m2": 9.23, "asymmetry": 0.0, "Vzz_axis": "along ⟨111⟩", "isotope": "67Zn", "quadrupole_coupling_size_MHz": 27.2, "highest_NQR_line_MHz": 8.17}}}, "structure": {"cell": {"a": 8.847}, "sites": [["Ca", "12e", 0.2914, 0, 0], ["Ni", "24h", 0, 0.3359, 0.3359], ["Zn", "8c", 0.25, 0.25, 0.25]], "relaxed_in": "r²SCAN", "starting_structure": "a calculated one from the Alexandria database"}, "ground_state": {"method": "r²SCAN", "program": "our DFT code", "energy_above_hull_meV_per_atom": 30, "magnetic_order": "none"}, "notes_on_the_results": {"notes": ["Among the atoms of Zn, Vzz lies along 4 different directions.", "At Ca and Ni, a coarser mesh of k-points may change the gradient by up to a quarter, or by 0.04 × 10²¹ V/m² where it is small."]}, "run_times": {"this_property": ["Our DFT code, r²SCAN single point with electric field gradients (22 atoms, 500 k-points): 16 s on 16 vCPUs (Intel Xeon).", "Our DFT code, r²SCAN single point with electric field gradients (22 atoms, 7×7×7 k-mesh): 38 s on 4 vCPUs (Intel Xeon).", "Together these used 6.8 vCPU-minutes."]}}